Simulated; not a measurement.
{"formula": "FeZn13", "space_group": "C2/m", "property": "surface energy and work function", "of": {"face": "(1 0 0)", "termination": "Zn, with 2 Zn at 0.55 Å beneath it as cut"}, "method": {"name": "r²SCAN on a slab", "program": "dft", "known_error": "In our r²SCAN tests on four faces of Fe and Ni, work functions were 0.25 to 1.0 eV too low, and Fe's mean surface energy matched measurement; other magnets' are untested."}, "notes": ["The slab was started in the crystal's magnetic order, and no other was tried at the face.", "The surface stress is rough: in our test on one face of a metal, it went from 0.8 to 1.9 N/m with the mesh and the thickness.", "The moments are sizes, for each element's outermost atoms, however deep those lie. Each is within a sphere whose radius is about 0.4 of its atom's shortest bond, so a change in that bond at the face changes the value by that alone.", "The cut breaks 52.2 Zn–Zn (2.52 to 2.85 Å) bonds per nm², for the two new faces together.", "The slab is bare and stoichiometric. A learned potential (PET-OMat) chose its cut and starting positions, from which r²SCAN relaxed it. A reconstruction may have been missed, and no other thickness was tried.", "The remaining notes are on the crystal's structure and ground state.", "r²SCAN can give a metal moments that are too large, or that the real one lacks, and can choose the wrong order."], "caution": "The crystal's structure or ground state is in some doubt; see the notes after the results.", "structure": {"cell": {"a": 10.487, "b": 7.648, "c": 5.013, "beta": 100.86}, "sites": [["Fe", "2a", 0, 0, 0], ["Zn", "2c", 0, 0, 0.5], ["Zn", "4i", 0.2289, 0, 0.8845], ["Zn", "4i", 0.3841, 0, 0.5555], ["Zn", "8j", 0.0754, 0.2854, 0.8059], ["Zn", "8j", 0.1753, 0.184, 0.2992]], "relaxed_in": "r²SCAN", "starting_structure": "a measured one from the Crystallography Open Database", "slab": {"atoms": 28, "thickness_A": 10.3, "surface_cell": {"a": 5.01, "b": 7.65, "gamma": 90.0}}}, "values": {"surface_energy_J_per_m2": 1.07, "work_function_eV": 4.39, "tensile_surface_stress_averaged_over_directions_N_per_m": 2.5, "outer_atoms_move_out_from_slab_middle_A": {"Zn": -0.32}, "moment_within_spheres_of_topmost_atoms_μB": {"Fe": 2.4}, "their_moment_within_spheres_in_the_crystal_μB": {"Fe": 1.97}}, "ground_state": {"method": "r²SCAN", "program": "dft", "energy_above_hull_meV_per_atom": 0, "magnetic_order": "ferromagnetic"}, "notes_on_the_results": {"notes": ["The remaining notes are on the crystal's structure and ground state.", "Learned potentials relaxed some other structures of this formula and put them higher, and DFT didn't calculate them, so one may still be lower."]}, "run_times": {"this_property": ["The learned potential PET-OMat, first guess at the structure, which DFT may not use (14 atoms): 7 s on 4 vCPUs (AMD EPYC).", "The learned potential PET-OMat, screening and relaxations of candidate slabs, 3 runs (at most 96 atoms): from 74 s (1 face) to 8.6 min (15 faces) on 16 vCPUs, summing to 12 min.", "r²SCAN relaxation in a fixed cell, 5 runs (spin-polarised, cell with vacuum): from 78 s (28 atoms, 40 k-points, 6 steps) to 13 min (84 atoms, 18 k-points, 6 steps) on 16 vCPUs (AMD EPYC), summing to 26 min.", "r²SCAN single point, 9 runs (spin-polarised): from 65 s (14 atoms, 1,134 k-points) to 14 min (84 atoms, 45 k-points, cell with vacuum) on 16 vCPUs (AMD EPYC), summing to 43 min.", "Together these used 22 vCPU-hours.", "These runs were for 5 cuts of its faces together."]}}